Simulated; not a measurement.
{"formula": "RuP3O9", "space_group": "P2_1/c", "property": "orbital make-up of the electronic states", "method": {"name": "r²SCAN, with Löwdin's projections of the states", "program": "our DFT code", "known_error": "In our tests on 61 crystals, our DFT code and VASP agreed within 0.05 eV on a centre and 1 point on a share nine times in ten, but another choice of orbitals often changes a share by 10 to 60% of itself, and typically moves a centre by 0.1 eV, or by 0.3 for an early metal's d and 0.7 for a metal's p."}, "notes": ["Our DFT code projects the states on free atoms' orbitals, made orthogonal by Löwdin's method, and our own script averages over energy, so counts and shares are approximate.", "A shell's centre is the mean energy of the middle 80% of its filled states, over all its element's atoms, and its marks are the means around their 10% and 90% points. Its count includes its share of the bonds, so a formally empty shell has one too.", "Energies are from the valence-band top, and states are counted down to −12 eV. A shell may have gaps between its marks, so its centre is a mean and needn't be a level. Weight in a distant band can pull a mark far out, and the centre too.", "The shares of the highest filled and the lowest empty state are means over any states that are degenerate with them. Those within 0.3 eV can differ, since a flatter band nearby can outweigh that state.", "The rest of the states lies in shells that aren't named, such as most elements' outer s, or in no orbital, as between the atoms. Most metals' empty p shells aren't projected on, so their neighbours' counts and shares take in part of that weight.", "The remaining notes are on the crystal's structure and ground state.", "A real form can lie above another if it is made at high pressure or temperature. DFT can also misrank two forms, as r²SCAN puts rutile above anatase, and hcp Co above bcc.", "r²SCAN can choose the wrong magnetic order, or give one to a crystal that really has none."], "caution": "Some of these results are doubtful; see the notes after them.", "values": {"filled_shells": {"Ru 4d": {"electrons_per_atom": 6.2, "centre_eV": -2.35, "lower_mark_eV": -7.9, "upper_mark_eV": -0.2}, "P 3p": {"electrons_per_atom": 1.0, "centre_eV": -7.89, "lower_mark_eV": -11.2, "upper_mark_eV": -4.1}, "O 2p": {"electrons_per_atom": 4.8, "centre_eV": -5.57, "lower_mark_eV": -9.0, "upper_mark_eV": -3.4}}, "shares_within_0.3_eV_of_the_valence_band_top_percent": {"Ru 4d": 79, "O 2p": 17, "P 3p": 2, "the rest": 3}, "shares_within_0.3_eV_of_the_conduction_band_bottom_percent": {"Ru 4d": 81, "O 2p": 14, "P 3p": 2, "the rest": 2}, "shares_of_the_highest_filled_state_percent": {"Ru 4d": 76, "O 2p": 22, "P 3p": 1, "the rest": 2}, "shares_of_the_lowest_empty_state_percent": {"Ru 4d": 82, "O 2p": 11, "P 3p": 3, "the rest": 3}, "other_spins_edge_below_the_valence_band_top_eV": 0.37, "other_spins_edge_above_the_conduction_band_bottom_eV": 1.59, "top_and_bottom_have_opposite_spins": false}, "structure": {"cell": {"a": 6.328, "b": 15.426, "c": 8.396, "beta": 106.71}, "sites": [["Ru", "4e", 0.1197, 0.1359, 0.3783], ["P", "4e", 0.1513, 0.0445, 0.7218], ["P", "4e", 0.21, 0.1594, 0.0165], ["P", "4e", 0.4082, 0.614, 0.2031], ["O", "4e", 0.0594, 0.0044, 0.344], ["O", "4e", 0.0667, 0.1488, 0.1293], ["O", "4e", 0.1761, 0.0728, 0.9077], ["O", "4e", 0.1842, 0.2341, 0.9027], ["O", "4e", 0.1863, 0.123, 0.6268], ["O", "4e", 0.1978, 0.6634, 0.1392], ["O", "4e", 0.3609, 0.5172, 0.2506], ["O", "4e", 0.4445, 0.1118, 0.4064], ["O", "4e", 0.4649, 0.1531, 0.1198]], "relaxed_in": "r²SCAN", "starting_structure": "a calculated one from the Materials Project"}, "ground_state": {"method": "r²SCAN", "program": "our DFT code", "energy_above_hull_meV_per_atom": 12, "magnetic_order": "ferromagnetic", "kind_of_order_is_decided_in_this_method": false}, "notes_on_the_results": {"notes": ["What a shell has below the lowest energy that is counted, as in the 2s bands of N, O and F, is left out, so its count can be short. That limit may run through a band here, so the marks and centres of P 3p may depend on it.", "The remaining notes are on the crystal's structure and ground state.", "The crystal lies 12 meV per atom above another structure of this formula, one from the Materials Project in space group P-1.", "The magnetic order is undecided, since the lowest states are too close to rank with confidence.", "The gap depends on the order: in r²SCAN and on the same k-points, another state, with opposed spins and no net moment, has a gap that is 0.07 eV wider.", "Without a U, the gap in r²SCAN of a compound with moments on an open d shell can be several times too narrow.", "The ground state leaves out spin–orbit coupling, which is strong on Ru, and can change or remove the moments, and with them the order and any gap."]}, "run_times": {"this_property": ["Our DFT code, r²SCAN single point with density of states (52 atoms, 60 k-points, 252-point k-mesh for the density of states, spin-polarised): 9.1 min on 16 vCPUs (AMD EPYC)."]}}